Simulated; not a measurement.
{"formula": "LuCr2Si2", "space_group": "I4/mmm", "property": "altermagnetism and spin splitting", "method": {"name": "r²SCAN", "program": "dft", "known_error": "Its classing of a given order agreed with a second analysis for all 137 antiferromagnets in our tests, so it is as sure as the calculated order and structure."}, "notes": ["In the calculated order, spins are opposed in all of the Cr–Cr pairs at 2.76 Å and in none at 3.91 Å. The real crystal's pattern can be another.", "The remaining notes are on the crystal's structure and ground state.", "r²SCAN can give a metal moments that are too large, or that the real one lacks, and can choose the wrong order.", "r²SCAN's large moments on Cr made several metals' volumes over 5% too large in our tests."], "structure": {"cell": {"a": 3.907, "c": 10.648}, "sites": [["Lu", "2a", 0, 0, 0], ["Cr", "4d", 0, 0.5, 0.25], ["Si", "4e", 0, 0, 0.3899]], "relaxed_in": "r²SCAN", "starting_structure": "a calculated one from the Materials Project"}, "values": {"is_altermagnet": false, "largest_spin_moment_within_a_sphere_μB": 2.74}, "ground_state": {"method": "r²SCAN", "program": "dft", "energy_above_hull_meV_per_atom": 0, "magnetic_order": "antiferromagnetic"}, "notes_on_the_results": {"notes": ["It isn't an altermagnet, since an inversion takes one spin's atoms to the other's, which makes the two spins' bands the same at every k-point. None of the orders that were searched is one."]}}